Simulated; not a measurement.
{"formula": "VPd3", "space_group": "Pmmn", "property": "relaxed structure and formation energy", "method": {"name": "r²SCAN", "program": "dft", "known_error": "On magnetic metals in our tests, it missed measured formation enthalpies by 0.08 eV per atom and volumes by 2% on average. Its competing phases and elements may have used any of our builds. Put on one zero, their energies agreed within 0.13 meV per atom in nine of ten, but about one magnetic run in fifty ended in another state."}, "notes": ["A learned potential took the relaxation's first steps, and DFT finished it. No distortion of lower symmetry was looked for, except any that an order of spins or orbitals brings, so the crystal may be unstable against one.", "The hull is built from a list of measured and predicted phases of these elements, in the same method. Most of those were relaxed by a learned potential and then loosely by DFT, which in a few left the potential's cell as it was.", "In our tests the cohesive energies of 22 transition metals missed by 0.4 eV per atom on average, and a compound carries its elements' errors in proportion.", "The states at the Fermi level are averaged over about 0.1 eV.", "A label such as Pd1 counts that element's sites, in the structure's order.", "The formation energy is relative to bcc V and fcc Pd (ferromagnetic in r²SCAN, unlike the real metal; the moments lower that metal by about 10 meV per Pd atom).", "A non-collinear magnetic order, of which none was calculated, may be lower.", "r²SCAN can give a metal moments that are too large, or that the real one lacks, and can choose the wrong order."], "caution": "Some of these results are doubtful; see the notes after them.", "values": {"formation_energy_eV_per_atom": -0.277, "energy_above_hull_meV_per_atom": 0, "cohesive_energy_eV_per_atom": 4.52, "band_gap_eV": 0.0, "states_at_fermi_level_per_eV_per_atom": 0.68, "unenhanced_sommerfeld_coefficient_mJ_per_K2_per_mol_of_atoms": 1.61, "density_g_per_cm3": 10.59, "volume_Å3_per_atom": 14.51, "magnetic_order": "antiferromagnetic", "kind_of_order_is_decided_in_this_method": true, "net_moment_μB_per_formula_unit": 0.0, "dimensions_of_bonding": 3, "is_polar": false, "nearest_neighbours_Å": {"V–Pd": 2.69, "Pd–Pd": 2.72}, "neighbours": {"V": "12 Pd at 2.69 to 2.79 Å [anticuboctahedron]", "Pd1": "4 V (2 at 2.69 and 2 at 2.73 Å) and 8 Pd (6 at 2.73 and 2 at 2.80 Å) [anticuboctahedron]", "Pd2": "8 Pd (1 at 2.72, 6 at 2.73 and 1 at 2.80 Å) and 4 V (2 at 2.73, 1 at 2.74 and 1 at 2.79 Å) [anticuboctahedron]"}, "shortest_distances_of_other_pairs_Å": {"V–V": 3.83}, "lowest_mixture_of_other_formulas": [{"formula": "VPd5", "space_group": "Cmmm", "share_of_atoms": 0.5, "formation_energy_eV_per_atom": -0.224, "structure_is_from": "Alexandria"}, {"formula": "VPd2", "space_group": "Immm", "share_of_atoms": 0.5, "formation_energy_eV_per_atom": -0.314, "structure_is_from": "the Materials Project"}], "energy_above_that_mixture_meV_per_atom": -8}, "measured": ["Measured on VPd3 (I4/mmm): volume 14.34 Å³/atom (diffraction)."], "structure": {"origin_choice": 2, "cell": {"a": 4.427, "b": 5.454, "c": 4.809}, "sites": [["V", "2a", 0.25, 0.25, 0.16], ["Pd", "2b", 0.25, 0.75, 0.1572], ["Pd", "4e", 0.25, 0.0006, 0.6663]], "relaxed_in": "r²SCAN", "before_relaxation": {"source": "a calculated one from the Alexandria database", "space_group": "Pmmn", "origin_choice": 2, "cell": {"a": 4.462, "b": 5.468, "c": 4.823}, "sites": [["V", "2a", 0.25, 0.25, 0.1588], ["Pd", "2b", 0.25, 0.75, 0.1545], ["Pd", "4e", 0.25, 0.0007, 0.6661]]}}, "notes_on_the_results": {"notes": ["Another structure of this formula, a measured one (COD 2311010) in space group I4/mmm, lies 1 meV per atom below the crystal, which counts as a tie, and has nearly the same volume.", "In its magnetic order, a distortion shifts atoms by up to 0.01 Å, which is averaged out in the structure that is given."]}, "run_times": {"relaxation_and_ground_state": ["The learned potential PET-OMat, first guess at the structure, which DFT may not use (8 atoms): 7 s on 4 vCPUs (AMD EPYC).", "r²SCAN single point, 7 runs (8 atoms): from 15 s (96 k-points, spin-polarised) to 42 s (360 k-points, spin-polarised, light settings) on 4 vCPUs (Intel Xeon), summing to 3.1 min.", "r²SCAN single point, 11 runs (spin-polarised): from 13 s to 47 s (both of those: 16 atoms, 192 k-points, light settings) on 16 vCPUs, summing to 4.2 min.", "r²SCAN relaxation, 3 runs (spin-polarised): from 16 s (8 atoms, 336 k-points, 6 steps) to 53 s (16 atoms, 384 k-points, 4 steps) on 16 vCPUs (Intel Xeon), summing to 2.0 min.", "r²SCAN single point with band energies (16 atoms, 384 k-points, bands at 288 k-points, spin-polarised): 46 s on 16 vCPUs (AMD EPYC).", "Together these used 2.1 vCPU-hours."]}}